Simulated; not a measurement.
{"formula": "MgAgZnGa2", "space_group": "Cmcm", "property": "plasma frequency and Fermi velocity", "method": {"name": "r²SCAN", "program": "The DFT code and BoltzTraP2 26.3.1", "known_error": "In our tests on 28 metals, its plasma frequencies missed the measured ones by 13% in the median and were mostly too high, most of all in the magnets Fe and FeSn, at 1.7 and 2.6 times the measured."}, "notes": ["BoltzTraP2 interpolated the bands from 10560 irreducible k-points. The sums over the Fermi surface are at 300 K, without spin–orbit coupling. The plasma frequency is Drude's, unscreened. All electrons are taken to have one mean free path λ, which isn't calculated. Correlations that make electrons heavier are left out."], "structure": {"cell": {"a": 3.976, "b": 9.285, "c": 9.458}, "sites": [["Mg", "4c", 0, 0.4246, 0.25], ["Ag", "4a", 0, 0, 0], ["Zn", "4c", 0, 0.1321, 0.25], ["Ga", "8f", 0, 0.281, 0.5945]], "relaxed_in": "r²SCAN", "starting_structure": "a calculated one from the Alexandria database"}, "values": {"plasma_frequency_eV": 6.67, "rms_fermi_velocity_1e5_m_per_s": 10.4, "resistivity_times_mean_free_path_1e-16_ohm_m2": 12.4, "lowest_plasma_frequency_eV": 5.58, "highest_plasma_frequency_eV": 7.55, "resistivity_times_mean_free_path_along_best_axis_1e-16_ohm_m2": 10.3, "resistivity_times_mean_free_path_along_worst_axis_1e-16_ohm_m2": 16.1}, "ground_state": {"method": "r²SCAN", "program": "dft", "energy_above_hull_meV_per_atom": 99, "magnetic_order": "none"}, "notes_on_the_results": {"notes": ["The plasma frequency is 7.55 eV along a, 6.74 along c and 5.58 along b, with a root mean square of 6.67. On their own k-mesh, these sums have 0.27 states per eV and atom at the Fermi level.", "The resistivity times λ is 10.3 × 10⁻¹⁶ Ω m² along a, 12.0 along c and 16.1 along b, with a harmonic mean of 12.4."]}, "run_times": {"this_property": ["r²SCAN single point with band energies, 19 runs (10 atoms, 320 k-points): from 8 s (bands at 88 k-points) to 37 s (bands at 1,508 k-points) on 16 vCPUs, summing to 7.8 min.", "BoltzTraP2, band interpolation and Boltzmann transport, 4 runs (10 atoms): from 12 s (7 bands, 551 irreducible k-points) to 25 s (7 bands, 1,454 irreducible k-points) on 4 vCPUs (AMD EPYC), summing to 67 s.", "BoltzTraP2, band interpolation and Boltzmann transport, 2 runs (10 atoms, 7 bands): 51 s (3,872 irreducible k-points) and 7.2 min (10,560 irreducible k-points) on 32 vCPUs (AMD EPYC).", "Together these used 6.4 vCPU-hours."]}}